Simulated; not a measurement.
{"formula": "LiBaAs", "space_group": "P-6m2", "property": "point defect", "of": {"defect": "Fe on Li's site"}, "method": {"name": "HSE06 supercell at one k-point, with the atoms held where r²SCAN+rVV10 left them after a search in PBEsol, and corrected for its size", "program": "VASP 6.6.1, with our DFT code for the band gap and the permittivities, and pydefect 0.10.1 for the correction", "known_error": "Twelve levels of V to Ni in five semiconductors, none an oxide or halide, lay 0.2 eV too near the valence band on average and up to 0.75."}, "notes": ["Charges from +3 to −3 were calculated, in a supercell of 48 atoms whose images lie 11.9 Å apart. There, at one mean-value k-point, away from Γ, VASP relaxed 34 defect structures with PBEsol, and then, with r²SCAN+rVV10, the best at each charge that the defect held. A relaxation stops, often at its first step in the second functional, once it is predicted to gain under 4 meV more in the first or 8 meV in the second, and that gain is counted. One that runs out of steps may have up to 50 meV left. The size correction (after Kumagai and Oba) uses a static permittivity of 14 to 31 by axis.", "Where Fe has a partly filled d or f shell, its levels are less sure, since its structures and spins come from semilocal functionals, and a hybrid too can misplace such a shell.", "Only the nearest neighbours are listed, so longer bonds may be left out.", "The remaining notes are on the crystal's structure and ground state.", "A real form can lie above another if it is made at high pressure or temperature. DFT can also misrank two forms, as r²SCAN puts rutile above anatase, and hcp Co above bcc."], "caution": "The crystal's structure or ground state is in some doubt; see the notes after the results.", "structure": {"cell": {"a": 4.506, "c": 4.571}, "sites": [["Li", "1a", 0, 0, 0], ["Ba", "1d", "1/3", "2/3", 0.5], ["As", "1e", "2/3", "1/3", 0]], "relaxed_in": "r²SCAN+rVV10", "starting_structure": "a calculated one from the Materials Project"}, "values": {"host_band_gap_eV": 1.22, "stable_charges": [1, 0], "transition_levels": [{"charges": "+1/0", "above_valence_band_eV": 1.09, "below_conduction_band_eV": 0.14}]}, "ground_state": {"method": "r²SCAN+rVV10", "program": "our DFT code", "energy_above_hull_meV_per_atom": 44, "magnetic_order": "none"}, "notes_on_the_results": {"notes": ["VASP then ran HSE06 on three of the defect's structures and on the perfect cell, with the atoms held. Those are the states that were stable in r²SCAN or might become so, with any other spin that lay lowest in PBEsol but that neither of the two could hold, and the hybrid hasn't tested any other charge. The valence-band top is the perfect cell's highest level, moved by r²SCAN's step from its k-point to the true top, and the gap of 1.2 eV is HSE06's by our DFT code.", "As the Fermi level rises through the gap, the defect's charge goes from +1 to 0. (+1/0) lies 1.09 eV above the valence-band top and 0.14 eV below the conduction-band bottom. No negative state was found to be stable in the gap (though the crossing (0/−1) lies only 0.19 eV inside the conduction band).", "Counting from the valence-band top, the study from r²SCAN+rVV10's energies, in the same gap, has (+1/0) at 1.01 eV.", "At a charge of +1, with four unpaired electrons and 95% of the atoms' spin on one Fe, it has 3 As at 2.48 Å, where Li had 3 As at 2.60 Å. At a charge of 0, with three unpaired electrons and 97% of the atoms' spin on one Fe, it has 3 As at 2.52 to 2.57 Å, where Li had 3 As at 2.60 Å.", "The remaining notes are on the crystal's structure and ground state.", "The crystal lies 44 meV per atom above another structure of this formula, one built by analogy with a form of LiBaP, in space group P6_3/mmc.", "At its size, the gap in r²SCAN+rVV10 is typically 20 to 40% too narrow, by our tests, and can be under half the real one."]}, "run_times": {"this_property": ["Our DFT code, r²SCAN single point, 2 runs (3 atoms): 7 s (5×5×5 k-mesh) and 7 s (8×8×8 k-mesh) on 4 vCPUs (AMD EPYC).", "Our DFT code, r²SCAN single point with band energies, 2 runs (3 atoms, 7×7×7 k-mesh): 7 s (bands at 3 k-points) and 11 s (bands at 133 k-points) on 4 vCPUs (AMD EPYC).", "Our DFT code, HSE06 single point with band energies (3 atoms, 6×6×6 k-mesh, bands at 1 k-point): 21 s on 16 vCPUs (AMD EPYC).", "Our DFT code, r²SCAN single point with band energies (3 atoms, 7×7×7 k-mesh, bands at 4 k-points): 8 s on 4 vCPUs (Intel Xeon).", "Our DFT code, r²SCAN DFPT Γ-point phonons, permittivity and Born charges with their ground state (3 atoms, 7×7×7 k-mesh, further k-points of its own for the field's response): 59 s on 4 vCPUs (Intel Xeon).", "pydefect, finite-size charge corrections, 40 runs: 1 to 4 s each on 4 vCPUs (AMD EPYC), summing to 89 s.", "Its runs, timed or not, include those on the perfect crystal, and the semilocal search for the defect's structures."]}}